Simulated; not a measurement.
{"kind": "a ferroelectric domain wall in a random alloy", "material": "Zn₀.₇₅₀Ca₀.₂₅₀O", "phase": "wurtzite (P6₃mc), whose non-polar parent has flat hexagonal layers. That phase is assumed, and needn't be the stable one, nor switch in practice", "condition": "on its own relaxed lattice", "wall": "180° wall on (10-10), the zigzag inversion boundary IDB*", "method": "Plane-wave PAW DFT at 0 K, with no applied field and no zero-point energy, in the DFT code, whose builds are named with the runs below. The main method is r²SCAN+rVV10, on whose forces the structures were relaxed. The periodic cell has 216 sites and two walls, and is 26 Å long. It holds one random arrangement (number 1), with the guests spread evenly over the planes, and its lattice is the single domain's, relaxed in the host's shape. The wall's energy is the mean of four walls, from two cells in which the domains have changed places, so that the alloy's local preference for either domain cancels. One wall was then put at four places, 2.9 Å apart, which climbing elastic bands join, with the wall held flat, so that all the rows of atoms in one plane reverse together. A wall that moves row by row meets lower barriers. The learned potential PET-MAD proposed starts and steps. It relaxed 6 shaken copies of each single domain, 11 of each place of the wall and several starting paths for each band, and DFT tried the lowest. A copy of a single domain in which a row had reversed wasn't counted, though in a rich alloy one can be lower. The values in r²SCAN, PBEsol, LDA and HSE06 are single points on the main method's structures, stretched as each one's lattice of the pure host is, which tend to agree better than separate relaxations would. In a rich alloy the pure host's stretch leaves the other methods under stress. The DFT code's energies are on a shifted 2×2×1 k-mesh, at a cutoff of 540 eV (510 in HSE06). Its search for lower electronic states was on for each of those points, which were closed shells, without spin.", "numerical_checks": "One arrangement in a small cell is only a sample. Along one series of AlScN the wall's energy strayed from a smooth trend by up to about 20%. Barriers hold only for the cell that is named, since in AlN eight lone defects' effects on one changed by 100% of their mean size, on average, in a cell of twice the area.", "series": ["The 180° wall on (10-10), the zigzag inversion boundary IDB*, in ZnO alloyed with Ca, in arrangement 1, changing the share of its Zn that is replaced", "The 180° wall on (10-10), the zigzag inversion boundary IDB*, in ZnO with about 25% of its Zn replaced, in arrangement 1, changing the guests"], "lab_check": "No measured barrier or binding energy was found, nor any directly measured wall energy, so those are unchecked. The main method met five of six marks on walls' structure and gap, which were set beforehand. At GaN's (10-10) wall one domain's Ga layers lie 7.5 pm along c from the other's N layers, against a measured 8 ± 1 (7% less), and the wall expands by 4.7 pm, against 0 ± 4, which is the miss (1.7% of the planes' spacing; Labat et al., doi:10.1021/acsnano.5b03857). That plane is lower than (11-20), as is seen. The gap there is unchanged within 0.4%, where luminescence suggests a fall of 0.55% (arXiv:1607.04036). That met its mark only barely, so small changes of a gap shouldn't be trusted. In GaN with 31% Sc, the steps between facing columns are 2% larger for the metals, and 15% smaller for N, than those imaged in a film that its authors modelled at that share (arXiv:2312.08645).", "wall_energy_mJ_per_m2": {"r²SCAN+rVV10": 104, "r²SCAN": 95, "PBEsol": 94, "LDA": 109, "HSE06": 87}, "mean_barrier_of_the_three_steps_in_both_directions_mJ_per_m2": {"r²SCAN+rVV10": 167, "r²SCAN": 163, "PBEsol": 158, "LDA": 178, "HSE06": 158}, "agreement": "The methods agree on the sign of the wall's energy, and span 20% of the largest value. The methods agree on the sign of the mean barrier to one step of the wall, and span 11% of the largest value.", "frame": "The wall lies in the xy plane, with the domain A above it and B below, and a step moves it upwards, so that B grows. From the non-polar parent, A's cations are shifted against its anions towards +x, and B's towards −x, and at a 90° wall both towards +z as well. A row is a line of atoms along x.", "steps": [{"band": 1, "cations_in_the_rows_that_reverse": {"Zn": 9, "Ca": 3}, "barrier_upwards_and_downwards_eV": {"r²SCAN+rVV10": [0.901, 1.495], "r²SCAN": [0.893, 1.487], "PBEsol": [0.894, 1.436], "LDA": [0.964, 1.548], "HSE06": [0.877, 1.467]}}, {"band": 2, "cations_in_the_rows_that_reverse": {"Zn": 9, "Ca": 3}, "barrier_upwards_and_downwards_eV": {"r²SCAN+rVV10": [1.259, 1.032], "r²SCAN": [1.244, 1.013], "PBEsol": [1.207, 0.977], "LDA": [1.306, 1.061], "HSE06": [1.214, 0.987]}}, {"band": 3, "cations_in_the_rows_that_reverse": {"Zn": 9, "Ca": 3}, "barrier_upwards_and_downwards_eV": {"r²SCAN+rVV10": [1.083, 0.784], "r²SCAN": [1.046, 0.754], "PBEsol": [0.992, 0.728], "LDA": [1.116, 0.845], "HSE06": [0.993, 0.74]}}], "in_r²SCAN+rVV10": {"lattice_Å": {"a": 3.376, "c": 5.18}, "shift_between_the_domains_as_a_share_of_the_pure_host's": 0.862, "wall's_area_in_the_cell_Å2": 104.9, "pure_host's_wall_energy_mJ_per_m2": 185, "bonds_and_charges": {"about": "An ion's neighbours are the counter-ions within 1.27 times the mean of its three shortest bonds.", "in_a_single_domain": {"Zn": {"ions_by_number_of_neighbours": {"4": 81}, "shortest_mean_longest_bond_Å": [1.903, 1.982, 2.091], "least_and_most_Bader_charge": [1.24, 1.3]}, "O": {"least_and_most_Bader_charge": [-1.42, -1.29]}, "Ca": {"ions_by_number_of_neighbours": {"4": 16, "5": 11}, "shortest_mean_longest_bond_Å": [2.139, 2.258, 2.782], "least_and_most_Bader_charge": [1.52, 1.55]}}, "within_2.9_Å_of_the_walls": {"Zn": {"ions_by_number_of_neighbours": {"4": 36}, "shortest_mean_longest_bond_Å": [1.908, 1.979, 2.176], "least_and_most_Bader_charge": [1.25, 1.3]}, "O": {"least_and_most_Bader_charge": [-1.39, -1.29]}, "Ca": {"ions_by_number_of_neighbours": {"4": 7, "5": 5}, "shortest_mean_longest_bond_Å": [2.154, 2.26, 2.661], "least_and_most_Bader_charge": [1.53, 1.56]}}}}, "gap_on_the_k-mesh,_which_misses_Γ,_in_a_single_domain_and_with_the_walls_eV": {"r²SCAN+rVV10": [2.46, 2.46], "HSE06": [3.64, 3.64]}, "structure_in_r²SCAN+rVV10": {"about": "The atoms within 2.9 Å of the plane where the domains were joined, in Å.", "cell": [[10.36, 0.0, 0.0], [0.0, 10.128, 0.0], [-0.057, 1.655, 26.363]], "atoms": ["Zn -0.263 6.586 -1.945", "O 2.983 6.893 -1.972", "Zn -0.251 -0.095 -2.042", "O 2.723 -0.090 -1.917", "Zn -0.225 3.593 -1.962", "O 3.057 3.213 -2.055", "Zn 4.973 6.770 -1.896", "O 8.117 6.468 -1.999", "Ca 4.957 0.017 -1.841", "O 8.105 0.096 -2.022", "Zn 5.012 3.346 -1.972", "O 8.151 3.452 -1.992", "Zn 2.198 8.375 -1.047", "O 0.044 8.370 -0.941", "Zn 2.237 1.679 -1.222", "O 0.245 1.721 -1.478", "Ca 2.717 5.021 -0.819", "O 0.398 5.092 -0.856", "Ca 7.881 8.368 -0.885", "O 5.609 8.276 -0.867", "Zn 7.685 1.768 -1.135", "O 5.713 1.863 -0.946", "Zn 7.349 4.962 -1.061", "O 5.236 5.042 -0.951", "Zn 0.341 8.343 1.083", "O 2.340 8.258 0.892", "Ca 0.023 1.744 0.774", "O 2.275 1.843 0.732", "Zn 0.495 5.141 1.145", "O 2.476 5.075 1.407", "Zn 5.614 8.445 1.092", "O 7.603 8.530 1.320", "Zn 5.732 1.687 0.973", "O 7.901 1.673 0.903", "Zn 5.402 4.990 1.036", "O 7.385 4.786 0.867", "Ca 2.796 10.174 1.913", "O -0.081 10.009 2.059", "Zn 2.926 3.236 1.910", "O -0.231 3.564 2.011", "Zn 3.064 6.833 2.021", "O -0.151 6.744 2.049", "Zn 8.230 10.190 2.022", "O 5.057 10.184 1.873", "Zn 8.174 3.371 1.914", "O 4.912 3.255 1.777", "Ca 8.008 6.514 2.046", "O 5.095 6.734 1.982"]}, "run_times": ["r²SCAN+rVV10 relaxation of the unit cell, with starts or steps proposed by the learned potential PET-MAD, and its Berry phases (4 atoms): 22 s on 8 vCPUs (AMD EPYC).", "r²SCAN+rVV10 relaxations and elastic bands of a clean wall in the DFT code, with starts or steps proposed by the learned potential PET-MAD (36 atoms): 310 s on 8 vCPUs (AMD EPYC).", "r²SCAN+rVV10 single points, with a search for lower electronic states (36 atoms): 49 s on 8 vCPUs (AMD EPYC).", "r²SCAN+rVV10 relaxations of the alloy's two single domains, in the DFT code, with starts or steps proposed by the learned potential PET-MAD (216 atoms): 342 s on 16 vCPUs (AMD EPYC).", "r²SCAN+rVV10 relaxations of the alloy with the wall at one place, in the DFT code, with starts or steps proposed by the learned potential PET-MAD, 5 runs (216 atoms): 248 to 985 s each on 16 vCPUs (Intel Xeon).", "r²SCAN+rVV10 elastic bands of one step of the wall, in the DFT code, with starts or steps proposed by the learned potential PET-MAD, 3 runs (216 atoms): 2,450 to 3,126 s each on 16 vCPUs (AMD EPYC 9755, Intel Xeon).", "r²SCAN+rVV10 single points, with a search for lower electronic states (216 atoms): 738 s on 16 vCPUs (AMD EPYC).", "r²SCAN relaxation of the unit cell, with starts or steps proposed by the learned potential PET-MAD, and its Berry phases (4 atoms): 23 s on 8 vCPUs (AMD EPYC).", "r²SCAN single points, with a search for lower electronic states (216 atoms): 574 s on 16 vCPUs (AMD EPYC).", "PBEsol relaxation of the unit cell, with starts or steps proposed by the learned potential PET-MAD, and its Berry phases (4 atoms): 19 s on 8 vCPUs (AMD EPYC).", "PBEsol single points, with a search for lower electronic states (216 atoms): 515 s on 16 vCPUs (AMD EPYC).", "LDA relaxation of the unit cell, with starts or steps proposed by the learned potential PET-MAD, and its Berry phases (4 atoms): 22 s on 8 vCPUs (AMD EPYC).", "LDA single points, with a search for lower electronic states (216 atoms): 916 s on 16 vCPUs (Intel Xeon).", "HSE06 relaxation of the unit cell, with starts or steps proposed by the learned potential PET-MAD (4 atoms): 25 s on 8 vCPUs (AMD EPYC).", "HSE06 single points, with a search for lower electronic states (216 atoms): 13,552 s on 32 vCPUs (AMD EPYC 9755)."]}